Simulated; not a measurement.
{"formula": "BaAgScSe2S", "space_group": "Cmcm", "property": "band gap", "method": {"name": "HSE06, without phonons or spin–orbit coupling, but for the values that name the coupling", "program": "dft", "known_error": "In our tests on 80 compounds of Cu or Ag, HSE06 missed the measured gap by 0.35 eV on average, and was usually too narrow."}, "notes": ["Coordinates of k are in the reciprocal axes of the conventional cell."], "structure": {"cell": {"a": 4.128, "b": 13.906, "c": 10.249}, "sites": [["Ag", "4c", 0, 0.47, 0.25], ["Ba", "4c", 0, 0.7429, 0.25], ["Sc", "4a", 0, 0, 0], ["Se", "8f", 0, 0.3674, 0.0411], ["S", "4c", 0, 0.0711, 0.25]], "relaxed_in": "r²SCAN", "starting_structure": "a calculated one from the Open Quantum Materials Database"}, "values": {"band_gap_eV": 1.85, "gap_type": "indirect", "valence_top_at": "Γ", "conduction_bottom_at": "zone-boundary point k = (0, 1, 0)", "least_direct_gap_eV": 2.19, "least_direct_gap_at": "zone-boundary point k = (0, 1, 0)", "band_gap_with_spin_orbit_eV": 1.82}, "ground_state": {"method": "r²SCAN", "program": "dft", "energy_above_hull_meV_per_atom": 35, "band_gap_eV": 1.29, "magnetic_order": "none"}, "notes_on_the_results": {"notes": ["The gap with spin–orbit coupling is HSE06's, less the 0.03 eV that the coupling takes from the gap in r²SCAN on this structure."]}, "run_times": {"this_property": ["HSE06 single point with band energies (12 atoms, 81 k-points, bands at 5 k-points): 49 s on 16 vCPUs (AMD EPYC).", "r²SCAN+SOC single point with band energies (12 atoms, 48 k-points, with a search for the band edges over many further k-points): 18 s on 16 vCPUs (AMD EPYC).", "Together these used 18 vCPU-minutes.", "Of these, the runs added for a study of the band edges with spin–orbit coupling (methods run: r²SCAN+SOC) used 4.8 vCPU-minutes.", "A calculation may also rest on runs that weren't added for it."]}}